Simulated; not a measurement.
{"material": "amorphous SiO₂/largely crystalline HfO₂ with an oxide layer of 50% Tb and 50% Ti", "family": "dipole layers between amorphous silica and largely crystalline hafnia", "design": {"dopant": "Tb", "codopant": "Ti", "share": 50}, "added_cations_1e14_per_cm2": {"Tb": 3.63, "Ti": 3.63}, "method": "Learned potentials made this structure. NEP89 quenched the two films, and PET-MAD relaxed them, and then, with every mass set to 25 u, melted the middle of the stack at 5000 K, held it at 3200 K for 4.5 ps, cooled it to 1400 K in 9 ps and then to 100 K, and relaxed it. r²SCAN in our DFT code at 500 eV (PAW, Γ point, dipole correction) then relaxed it for up to 12 steps, towards 0.12 eV/Å. Atoms tagged 0 stayed where the potentials put them, and those tagged 2 moved as one body. The undoped stacks' and crystalline oxides' values were calculated beforehand in our DFT code, with the same PAW files. A threshold shift is the vacuum step of a blank, which is the same stack with a layer of HfO₂, less this stack's. The learned potential is poor for open 4f shells, so it melted Y in place of Tb, and only the DFT relaxation tells the two apart. There Tb is trivalent, with its 4f electrons held in the core, so their levels are left out of the gap.", "check_against_measurements": "This method missed its check: for six elements, differences between mean shifts were 0.32 V off, where 0.25 was allowed and predicting no change gives 0.44. That supports a large change's direction, and not its size. The other quantities are unchecked. No measured shift was compared for Tb. Measured with Ti alone, in other stacks: about +0.25 V for 1 nm of its oxide (Maeng et al., Applied Physics Letters 96, 082905, 2010).", "limits": "There is no silicon channel, gate metal or fixed charge, and the layer was put at the interface by hand. The potentials have no explicit long-range electrostatics. PET-MAD's energies favour large dipoles more than r²SCAN's do, so it probably exaggerates differences between layers. The slab's free faces can set its gap. The melt's height is fixed by an assumed volume for each oxide, which the added thickness mostly repeats.", "note": "This is one small glass. Its step scatters from glass to glass by 0.6 to 1.2 V, depending on the layer, so only the mean of many is a prediction. A state's shares are as our DFT code divides it among the atoms, and another division would give other shares.", "caution": "Some of these results are doubtful; see the notes after them.", "zero_of_the_shifts": "The blank only adds HfO₂ to HfO₂, which should shift nothing, yet its vacuum step lies 0.26 ± 0.05 V from that of the stack with no layer, for an unknown cause. So the zero of these shifts is unsure by about that much, and those from the blank were mostly more negative than the measured ones. This layer's mean shift is negative from the blank and positive from the stack with no layer, so the calculation doesn't show which way it moves a threshold.", "threshold_shift_of_all_cells_V": {"mean": -0.234, "standard_error": 0.068, "cells": 128, "mean_from_the_stack_with_no_layer": 0.031}, "r2SCAN": {"vacuum_step_hafnia_less_silica_eV": -3.041, "slab_gap_eV": 1.933, "highest_filled_state_shares": {"Si": 0.04, "O": 0.94, "Hf": 0.0, "Tb": 0.02, "Ti": 0.0}, "lowest_empty_state_shares": {"Si": 0.0, "O": 0.18, "Hf": 0.03, "Tb": 0.01, "Ti": 0.78}, "threshold_shift_V": 1.347, "largest_force_left_eV_per_angstrom": 0.096, "dopants": {"Tb": {"effective_coordination_number": 4.34, "oxygen_bond_angstrom": 2.224, "share_of_its_oxygens_on_Si": 0.69, "share_of_its_oxygens_on_Hf": 0.38}, "Ti": {"effective_coordination_number": 5.07, "oxygen_bond_angstrom": 1.934, "share_of_its_oxygens_on_Si": 0.24, "share_of_its_oxygens_on_Hf": 0.9}}, "Si_O_Si_bridges": 39, "oxygens_on_one_Si": 18, "O_O_bonds": 0}, "structure_from_the_learned_potentials": {"cell_angstrom": [10.5, 10.5, 29.0], "elements": "Si O O O O O Si O O O O O Si Si O Si O O O Si O O O Si O Si Si Si O O Si Si O Si Si Si O O O Si Si O Si O O Si O O O O O Si O Si O O O O Si O Si O Si O O O O O O O O O O O O O O O Hf Hf O O O O O Hf Hf Hf Hf O O O O O O O Hf O Hf Hf O Hf O Hf Hf O O O O O Hf O O O O O O Hf O O O Hf O O Hf Hf O Hf O O Hf O Hf Hf O Hf O O O O O O Hf Hf Tb Ti O Ti Ti Tb O Tb O O O O Tb O O O O O O Ti O O", "tags": "1101111100111111100001001000011101100010000010000010101010100010111001111112221212212121112122112122222122211121121221121211111222122122111222111111111111111111111111", "positions_angstrom": [[9.51, 2.532, 11.389], [9.258, 7.354, 18.134], [5.498, 1.942, 7.69], [7.349, 6.961, 11.205], [8.026, 2.028, 11.706], [2.924, 6.288, 10.521], [1.976, 6.248, 9.221], [3.968, 5.286, 12.708], [8.62, 5.064, 6.59], [3.021, 6.167, 7.896], [0.221, 8.811, 16.341], [10.095, 6.614, 11.05], [6.288, 8.085, 10.905], [3.915, 3.732, 13.135], [2.659, 7.574, 12.938], [7.681, 9.13, 15.008], [5.036, 3.314, 14.239], [2.45, 4.68, 5.687], [6.457, 4.384, 7.919], [3.416, 8.642, 6.151], [3.221, 0.674, 7.33], [8.557, 5.698, 9.011], [1.993, 8.897, 6.947], [6.089, 3.212, 6.868], [8.885, 10.176, 14.859], [8.752, 9.887, 7.212], [2.376, 6.126, 6.382], [6.188, 8.374, 7.702], [5.011, 3.895, 5.864], [4.01, 1.377, 9.739], [3.552, 6.688, 11.956], [3.573, 1.34, 11.281], [9.232, 0.253, 5.913], [9.803, 5.394, 10.06], [8.452, 6.152, 15.197], [0.744, 7.982, 7.474], [3.233, 3.182, 7.683], [9.786, 8.64, 7.385], [1.147, 7.646, 9.001], [7.53, 5.58, 7.706], [8.826, 3.444, 6.492], [0.48, 1.343, 7.53], [0.002, 1.269, 5.971], [3.533, 9.895, 5.121], [0.781, 5.128, 9.286], [3.462, 3.5, 6.084], [7.404, 2.807, 6.02], [4.726, 8.61, 7.084], [8.807, 0.345, 8.532], [3.287, 2.171, 5.177], [4.67, 8.356, 15.764], [3.953, 1.818, 8.232], [10.371, 9.83, 12.046], [2.821, 0.724, 5.724], [0.012, 1.977, 12.592], [9.991, 2.781, 5.564], [4.037, 2.818, 11.798], [9.069, 2.975, 8.034], [10.486, 7.384, 16.962], [6.768, 6.92, 7.284], [9.789, 1.638, 8.591], [0.836, 6.633, 6.544], [0.829, 0.548, 12.371], [7.237, 9.408, 7.038], [4.846, 7.744, 11.711], [10.228, 1.817, 10.097], [9.529, 4.101, 11.024], [3.229, 7.18, 5.47], [1.272, 0.677, 5.21], [6.382, 9.006, 20.042], [9.387, 4.343, 17.976], [6.022, 8.44, 9.321], [3.884, 0.424, 15.122], [0.99, 8.932, 19.865], [8.907, 2.077, 19.756], [10.069, 5.433, 23.83], [2.012, 5.438, 23.869], [7.58, 3.69, 22.061], [2.54, 1.932, 18.409], [0.864, 0.183, 23.45], [7.036, 9.413, 11.564], [10.106, 3.682, 21.872], [2.013, 8.932, 23.869], [8.171, 7.613, 14.372], [4.814, 5.444, 23.811], [0.026, 0.139, 19.687], [3.444, 8.937, 22.335], [10.424, 3.733, 19.671], [2.59, 5.411, 18.587], [1.013, 1.976, 19.956], [4.815, 1.944, 23.813], [8.99, 5.496, 20.189], [10.106, 7.184, 21.873], [4.855, 7.189, 21.852], [4.032, 3.818, 18.242], [6.272, 1.94, 19.869], [8.697, 5.44, 22.357], [3.74, 5.487, 20.242], [8.697, 1.94, 22.357], [0.864, 7.185, 23.452], [7.582, 7.192, 22.062], [6.105, 0.192, 23.444], [4.814, 8.942, 23.809], [10.11, 0.25, 16.414], [0.866, 3.684, 23.452], [2.326, 0.184, 22.051], [4.854, 3.688, 21.856], [6.363, 9.838, 14.322], [6.601, 7.325, 18.351], [6.298, 5.427, 19.932], [6.107, 3.691, 23.444], [1.432, 3.728, 18.116], [3.888, 8.937, 20.217], [7.254, 5.442, 23.874], [3.712, 1.9, 20.139], [2.329, 3.688, 22.054], [10.069, 8.94, 23.829], [5.35, 10.404, 16.412], [6.125, 1.75, 16.394], [2.016, 1.934, 23.869], [4.838, 5.419, 16.035], [6.107, 7.192, 23.441], [8.632, 4.704, 14.568], [9.162, 10.24, 18.194], [5.095, 7.302, 19.823], [7.776, 5.515, 18.494], [7.355, 6.098, 16.398], [3.446, 1.937, 22.337], [7.257, 1.944, 23.879], [7.578, 0.194, 22.063], [5.29, 3.685, 19.808], [7.254, 8.943, 23.875], [3.445, 5.439, 22.337], [5.095, 0.164, 19.77], [2.326, 7.187, 22.05], [8.696, 8.943, 22.355], [6.689, 0.13, 18.29], [1.096, 5.46, 20.017], [3.173, 2.474, 16.408], [4.853, 0.19, 21.856], [10.074, 1.934, 23.825], [10.105, 0.18, 21.87], [0.008, 7.246, 19.856], [4.996, 3.397, 16.26], [9.949, 3.639, 15.984], [7.715, 8.976, 18.71], [10.0, 6.29, 15.851], [5.4, 6.972, 16.66], [2.398, 1.673, 14.847], [3.761, 9.244, 13.643], [8.851, 1.93, 16.87], [9.047, 8.096, 11.98], [4.09, 6.851, 18.085], [2.512, 3.174, 13.825], [4.084, 0.362, 18.0], [1.115, 0.567, 17.9], [6.638, 0.741, 12.553], [1.799, 0.217, 13.705], [2.036, 0.896, 11.302], [4.484, 0.305, 12.146], [6.748, 3.685, 18.068], [7.152, 8.967, 16.538], [8.922, 8.83, 20.215], [7.621, 1.892, 18.324], [0.673, 1.809, 15.549], [1.203, 6.796, 17.857]]}, "structure_after_r2SCAN": {"cell_angstrom": [10.5, 10.5, 29.0], "elements": "Si O O O O O Si O O O O O Si Si O Si O O O Si O O O Si O Si Si Si O O Si Si O Si Si Si O O O Si Si O Si O O Si O O O O O Si O Si O O O O Si O Si O Si O O O O O O O O O O O O O O O Hf Hf O O O O O Hf Hf Hf Hf O O O O O O O Hf O Hf Hf O Hf O Hf Hf O O O O O Hf O O O O O O Hf O O O Hf O O Hf Hf O Hf O O Hf O Hf Hf O Hf O O O O O O Hf Hf Tb Ti O Ti Ti Tb O Tb O O O O Tb O O O O O O Ti O O", "tags": "1101111100111111100001001000011101100010000010000010101010100010111001111112221212212121112122112122222122211121121221121211111222122122111222111111111111111111111111", "positions_angstrom": [[9.419, 2.694, 11.335], [9.018, 7.874, 18.104], [5.498, 1.942, 7.69], [7.261, 7.085, 11.306], [7.909, 2.254, 11.592], [2.896, 6.439, 10.525], [1.979, 6.303, 9.212], [3.879, 5.546, 12.711], [8.62, 5.064, 6.59], [3.021, 6.167, 7.896], [-0.001, 9.309, 16.313], [10.054, 6.777, 11.01], [6.223, 8.202, 10.914], [3.777, 3.998, 13.087], [2.565, 7.824, 12.917], [7.465, 9.576, 14.998], [4.839, 3.642, 14.266], [2.45, 4.68, 5.687], [6.457, 4.384, 7.919], [3.416, 8.642, 6.151], [3.221, 0.674, 7.33], [8.539, 5.772, 9.008], [1.993, 8.897, 6.947], [6.089, 3.212, 6.868], [8.652, 10.639, 14.828], [8.752, 9.887, 7.212], [2.376, 6.126, 6.382], [6.188, 8.374, 7.702], [5.011, 3.895, 5.864], [3.966, 1.481, 9.77], [3.472, 6.936, 11.943], [3.459, 1.563, 11.281], [9.232, 0.253, 5.913], [9.79, 5.523, 10.049], [8.211, 6.602, 15.202], [0.744, 7.982, 7.474], [3.233, 3.182, 7.683], [9.786, 8.64, 7.385], [1.154, 7.693, 9.0], [7.53, 5.58, 7.706], [8.826, 3.444, 6.492], [0.48, 1.343, 7.53], [0.002, 1.269, 5.971], [3.533, 9.895, 5.121], [0.774, 5.202, 9.318], [3.462, 3.5, 6.084], [7.404, 2.807, 6.02], [4.726, 8.61, 7.084], [8.807, 0.345, 8.532], [3.287, 2.171, 5.177], [4.455, 8.797, 15.776], [3.953, 1.818, 8.232], [10.294, 10.019, 12.054], [2.821, 0.724, 5.724], [-0.149, 2.168, 12.596], [9.991, 2.781, 5.564], [3.944, 3.044, 11.782], [9.069, 2.975, 8.034], [10.244, 7.888, 16.939], [6.768, 6.92, 7.284], [9.789, 1.638, 8.591], [0.836, 6.633, 6.544], [0.697, 0.775, 12.373], [7.237, 9.408, 7.038], [4.765, 7.966, 11.697], [10.159, 1.895, 10.11], [9.511, 4.258, 11.031], [3.229, 7.18, 5.47], [1.272, 0.677, 5.21], [6.115, 9.502, 20.014], [9.128, 4.847, 17.97], [6.018, 8.477, 9.318], [3.682, 0.848, 15.136], [0.714, 9.457, 19.858], [8.655, 2.572, 19.731], [9.807, 5.958, 23.799], [1.75, 5.963, 23.838], [7.318, 4.215, 22.03], [2.29, 2.421, 18.363], [0.602, 0.708, 23.419], [6.967, 9.558, 11.529], [9.844, 4.207, 21.842], [1.751, 9.457, 23.838], [7.935, 8.055, 14.388], [4.551, 5.969, 23.78], [-0.245, 0.669, 19.653], [3.182, 9.462, 22.304], [10.174, 4.239, 19.638], [2.331, 5.904, 18.55], [0.766, 2.498, 19.931], [4.553, 2.469, 23.782], [8.734, 6.029, 20.173], [9.844, 7.709, 21.842], [4.592, 7.714, 21.822], [3.768, 4.316, 18.204], [6.012, 2.446, 19.835], [8.435, 5.965, 22.326], [3.472, 5.991, 20.214], [8.434, 2.465, 22.326], [0.602, 7.71, 23.421], [7.32, 7.717, 22.031], [5.843, 0.717, 23.414], [4.551, 9.466, 23.778], [9.862, 0.736, 16.374], [0.603, 4.209, 23.421], [2.064, 0.709, 22.02], [4.592, 4.212, 21.825], [6.134, 10.25, 14.318], [6.344, 7.816, 18.33], [6.035, 5.935, 19.924], [5.844, 4.216, 23.413], [1.164, 4.226, 18.054], [3.625, 9.447, 20.189], [6.991, 5.967, 23.843], [3.455, 2.425, 20.11], [2.066, 4.212, 22.023], [9.807, 9.465, 23.798], [5.135, 10.876, 16.401], [5.906, 2.227, 16.473], [1.753, 2.458, 23.838], [4.59, 5.864, 15.989], [5.844, 7.717, 23.41], [8.418, 5.161, 14.573], [8.914, 10.731, 18.157], [4.833, 7.808, 19.792], [7.52, 6.012, 18.495], [7.12, 6.559, 16.405], [3.183, 2.462, 22.306], [6.994, 2.468, 23.848], [7.316, 0.718, 22.032], [5.023, 4.19, 19.776], [6.991, 9.468, 23.844], [3.182, 5.964, 22.306], [4.844, 0.666, 19.744], [2.063, 7.712, 22.019], [8.434, 9.468, 22.324], [6.448, 0.618, 18.29], [0.841, 5.963, 19.983], [2.922, 2.936, 16.369], [4.591, 0.715, 21.825], [9.811, 2.459, 23.794], [9.842, 0.705, 21.839], [-0.239, 7.761, 19.832], [4.744, 3.845, 16.237], [9.779, 4.134, 15.986], [7.47, 9.474, 18.669], [9.757, 6.777, 15.85], [5.155, 7.399, 16.648], [2.178, 2.041, 14.813], [3.581, 9.556, 13.666], [8.624, 2.436, 16.858], [8.997, 8.24, 11.984], [3.842, 7.314, 18.057], [2.339, 3.476, 13.727], [3.844, 0.858, 17.978], [0.856, 1.067, 17.888], [6.529, 0.927, 12.39], [1.628, 0.506, 13.748], [1.922, 1.146, 11.333], [4.343, 0.53, 12.166], [6.496, 4.195, 18.069], [6.964, 9.457, 16.541], [8.652, 9.336, 20.19], [7.344, 2.397, 18.275], [0.448, 2.247, 15.51], [0.966, 7.301, 17.824]]}, "notes_on_the_results": {"known_limit": "Where our DFT code holds a lanthanide's 4f shell in the core, it uses pslibrary's PAW files with an added f projector. That projector was set by agreement with VASP, so a repeat in VASP isn't wholly independent. "}, "run_times": ["melt and quench of 2 cells with the learned potential PET-MAD, 64 runs (166 atoms): 2,041 to 7,983 s each on 4 vCPUs (AMD EPYC, Intel Xeon).", "r²SCAN relaxation in our DFT code, 128 runs (166 atoms): 125 to 1,268 s each on 16 vCPUs (AMD EPYC, Intel Xeon).", "HSE06 single point in our DFT code, 4 runs (166 atoms): 578 to 921 s each on 16 vCPUs (AMD EPYC, Intel Xeon)."]}